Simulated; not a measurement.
{"formula": "BaFeIrAs2", "space_group": "I-4m2", "property": "magnetic moments under pressure", "method": {"name": "r²SCAN, from cells of slightly less and more volume with the shape and atoms relaxed, at 0 K", "program": "dft", "known_error": "In our tests of r²SCAN on three strongly magnetic metals, the net moment's fall with pressure was within 12% of the measured one in two of them, but three times too small in YFe₂, and in 29 crystals whose d ln m/d ln V was 1 or more, another meta-GGA found no magnetic order in half, and typically differed by a factor of two in the rest."}, "notes": ["The values leave out spin–orbit coupling.", "The remaining notes are on the crystal's structure and ground state.", "r²SCAN puts the magnetic metals Cr, Fe and Co too low in energy beside many of their compounds, so one that has been made can seem unstable, most of all where that element is among its competing phases.", "r²SCAN can give a metal moments that are too large, or that the real one lacks, and can choose the wrong order."], "structure": {"cell": {"a": 4.046, "c": 13.026}, "sites": [["Ba", "2a", 0, 0, 0], ["Fe", "2c", 0, 0.5, 0.25], ["Ir", "2d", 0, 0.5, 0.75], ["As", "4e", 0, 0, 0.3557]], "relaxed_in": "r²SCAN", "starting_structure": "a calculated one, made by putting other elements into a structure from the Materials Project or the Crystallography Open Database and relaxing it with the learned potential PET-OMat"}, "values": {"log_moment_slope_with_log_volume": 0.39, "hydrostatic_bulk_modulus_GPa": 75.4}, "ground_state": {"method": "r²SCAN", "program": "dft", "energy_above_hull_meV_per_atom": 62, "magnetic_order": "antiferromagnetic"}, "notes_on_the_results": {"notes": ["With 2% less and more volume (steps of 0.02 in ln V), and the shape and atoms relaxed, in the same magnetic order, the pressure changes by +1.59 and −1.43 GPa, which is a bulk modulus of 75.4 GPa. Each 1% of volume changes a by 0.32% and c by 0.36%.", "The integral of the spin density's size, which is 0.69 μB per atom, changes by −0.84% when squeezed and by +0.74% when stretched, so d ln m/d ln V is 0.39."]}, "run_times": {"this_property": ["r²SCAN relaxation in a fixed cell, 8 runs (10 atoms, 420 k-points, spin-polarised): from 21 s (1 step) to 41 s (3 steps) on 16 vCPUs (AMD EPYC), summing to 3.9 min."]}}